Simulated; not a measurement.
{"formula": "Sr8Ag2Au", "space_group": "C2/m", "property": "electric field gradients and quadrupole couplings", "method": {"name": "r²SCAN", "program": "dft", "known_error": "These runs use's own PAW data, which differ from the ground state's."}, "notes": ["The gradients are for atoms at rest. Vzz is the tensor's principal value of largest size. A coupling is the size of eQVzz/h, for the isotope's tabulated quadrupole moment Q (Stone, IAEA, INDC(NDS)-0833, 2021). A site's number counts its element's sites in the structure's order.", "Spin–orbit coupling is left out, which can move the gradients at and beside Au. In our tests it moved some heavy elements' by next to nothing, and Bi's in Bi₂Se₃ by over half."], "caution": "Some of these results are doubtful; see the notes after them.", "values": {"sites": {"Sr1": {"Vzz_1e21_V_per_m2": -6.17, "asymmetry": 0.07, "isotope": "87Sr", "quadrupole_coupling_size_MHz": 45.5, "highest_NQR_line_MHz": 7.58}, "Sr2": {"Vzz_1e21_V_per_m2": -2.62, "asymmetry": 0.84, "isotope": "87Sr", "quadrupole_coupling_size_MHz": 19.3, "highest_NQR_line_MHz": 3.03}, "Sr3": {"Vzz_1e21_V_per_m2": 3.8, "asymmetry": 0.93, "isotope": "87Sr", "quadrupole_coupling_size_MHz": 28.0, "highest_NQR_line_MHz": 4.32}, "Ag": {"Vzz_1e21_V_per_m2": -3.75, "asymmetry": 0.2}, "Au": {"Vzz_1e21_V_per_m2": 5.71, "asymmetry": 0.61, "Vzz_axis": "at 57° to its shortest bond (to Sr)", "isotope": "197Au", "quadrupole_coupling_size_MHz": 75.5, "highest_NQR_line_MHz": 40.0}}}, "structure": {"cell": {"a": 13.777, "b": 9.902, "c": 7.569, "beta": 107.9}, "sites": [["Sr", "4i", 0.1327, 0, 0.7417], ["Sr", "4i", 0.4205, 0, 0.2239], ["Sr", "8j", 0.1471, 0.2073, 0.2472], ["Ag", "4i", 0.3162, 0, 0.5538], ["Au", "2a", 0, 0, 0]], "relaxed_in": "r²SCAN", "starting_structure": "a calculated one from the Alexandria database"}, "ground_state": {"method": "r²SCAN", "program": "dft", "energy_above_hull_meV_per_atom": null, "magnetic_order": "none", "kind_of_order_is_decided_in_this_method": false}, "notes_on_the_results": {"notes": ["At Au, a coarser mesh of k-points changes the gradient by 6%.", "By Löwdin's projections in the DFT code, Au's d orbitals hold 9.66 electrons, and dxy + dx²−y² − (dxz + dyz)/2 − dz² is +0.01, with z along the axis of Vzz. These counts move charge from anions to cations, so they compare only between sites with like neighbours, and to about 0.03 electron. A positive imbalance makes Vzz more positive, but uneven p orbitals, which aren't counted, often outweigh it.", "The gradient at Au is less sure than the known error says. Those of linear gold(I) were 11 to 38% too small, and those of square-planar gold(III) up to 1.9 mm/s off, most of all where the measured one is near zero.", "At Sr1, Sr2, Sr3 and Ag, a coarser mesh of k-points may change the gradient by up to a quarter, or by 0.04 × 10²¹ V/m² where it is small.", "Where the asymmetry is near 1, Vzz's sign and axis say little.", "The remaining notes are on the crystal's structure and ground state.", "We don't give the energy above the hull, which is in doubt."]}, "run_times": {"this_property": ["r²SCAN single point with electric field gradients (11 atoms, 441 k-points): 2.1 min on 4 vCPUs (Intel Xeon).", "r²SCAN single point with electric field gradients on a coarser k-mesh as a check (11 atoms, 175 k-points): 69 s on 4 vCPUs (Intel Xeon).", "r²SCAN single point (11 atoms, 175 k-points): 17 s on 16 vCPUs (AMD EPYC).", "Together these used 17 vCPU-minutes."]}}